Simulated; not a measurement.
{"title": "Selective deposition: a molecule's loss from a full layer of Si(nPr)Cl₃ [trichloro(propyl)silane] on amorphous Al₂O₃ with 7.2 OH per nm², by H₂ [hydrogen]", "notation": "A star marks what is bound to the surface. Where an atom or a bond is called the face's, it may be the layer's.", "scope": "Only a few sorts of loss were searched, and “the by-product” is whatever leaves the layer. No other isomer of what leaves was searched.", "series": [{"series": "Selective deposition: a molecule's loss from a layer of Si(nPr)Cl₃ [trichloro(propyl)silane] on each surface, by H₂ [hydrogen]", "what_changes": "the surface"}, {"series": "Selective deposition: a molecule's loss from a layer of each inhibitor on amorphous Al₂O₃ with 7.2 OH per nm², by H₂ [hydrogen]", "what_changes": "the inhibitor"}, {"series": "Selective deposition: a molecule's loss from a layer of Si(nPr)Cl₃ [trichloro(propyl)silane] on amorphous Al₂O₃ with 7.2 OH per nm², by each co-reactant", "what_changes": "the co-reactant"}], "method": {"slab": "The slab was cut from a glass that the learned potential PET-MAD-S 1.6 quenched from the melt, and that r²SCAN+rVV10 relaxed to zero stress. Its lower part is held, and carries three split water molecules. That potential placed the water, and annealed the slab, and r²SCAN+rVV10 then chose among several forms. It carries a layer of SiC₃H₇Cl₂ from Si(nPr)Cl₃, held by Si–O bonds, in place of some of the face's H (Si(nPr)Cl₃ + H* → SiC₃H₇Cl₂* + HCl), with 3 in the cell, or 2.7 per nm². Learned potentials proposed that packing, and it's full by our own criterion. For each sort of loss up to three molecules were tried, from the half that the potential finds better held (or the nearest pairs, for a disulfide), and the easiest is given. A weaker one may go sooner, and the last ones later. For this record DFT relaxed all but the 52 held atoms of the slab's 147 (Al₃₆Si₃C₉H₃₂O₆₁Cl₆), in a periodic cell of 10.36 by 10.70 Å at 90° (1.11 nm²) that is 32.5 Å high.", "dft": "Plane-wave PAW DFT in our DFT code, with a cutoff of 540 eV (around which the plane waves fade out), the Γ point alone, Gaussian smearing of 0.01 eV and a dipole correction. Each gas is one molecule in a box, at the same cutoff. Structures were converged on r²SCAN+rVV10's own forces, to 0.03 eV/Å unless a doubt says otherwise, by our optimiser, in which a learned potential only chooses the next point. Each energy is then a single point with a search for lower electronic states, magnetic ones included. The values in HSE06-D3(BJ), optB88-vdW, rev-vdW-DF2 and ωB97M-V are such single points on r²SCAN+rVV10's structures, and not those methods' own minima or saddles. VASP 6.6.1 repeated r²SCAN+rVV10's single points, with its own PAW datasets and a cutoff of 600 eV.", "search_for_poses": "The bound state is the lowest unreacted one that the searches for reactions met, so only places near the reacting sites were tried.", "search_for_reactions": "The sorts of reaction were chosen by rule, from the molecule's groups and the face's sites. Each was searched with the potential PET-MAD (PET-MAD-S 1.6, learned from r²SCAN without spin), with D3(BJ) added, from many docked starts at a few sites of each kind, by climbing from half-made bonds and by driving them. DFT followed the likeliest paths of the likeliest sorts, going by their tops and by how firmly their products are held. A product is its own path's, and a lower one may lie at another site. A saddle has a negative curvature in DFT, and was followed down on both sides. No barrier was searched for between the gas, the bound state and a path's own start. A lower path, or another reaction altogether, may exist.", "warnings": "The optimiser's points go through the program's interface for dynamics, which can warn of a trajectory's energy whenever the search jumps to an unrelated structure. A real change of electronic state at a given structure shows against its single point, and is then listed as a doubt.", "states": "All of these are r²SCAN+rVV10's, unless a key names another method. An atom's number is its place in the cell, and a bonded neighbour is any atom within about 1.3 times the sum of the covalent radii, which at a saddle can be a mere contact. Energies count from the surface before the step, with any arriving gas far away. An imaginary wavenumber is from DFT's curvature along a direction that the optimiser's model gave, so its size is a lower limit. A slab's gap and edges are those of the whole thin slab at its k-points, surface states and underside included, so they aren't the material's own. Where a molecule has no bound empty level, its LUMO is a state of its box. The dipole is the whole cell's, and is positive where its positive end is on top. Lists of vibrations hold the other atoms still, and so can give a smaller imaginary one. Positions are those of the molecule and the atoms that hold it, with the vacuum along +z."}, "known_errors": ["This method's transition states missed our check against measurements: r²SCAN+rVV10 put 18 of 19, mostly of small molecules on silicon and metals, lower against the gas than experiments do, and was off by 0.38 eV on average (76% of their mean size, or 3.7 decades in a rate at 250 °C), and rev-vdW-DF2 by 0.30 eV (59%). A second check judged r²SCAN+rVV10's mean errors by pass marks that we fixed beforehand. Its measurements are mostly of small molecules, and its desorptions mostly of weakly bound ones, near 200 K. The 55 free-energy barriers to desorption from metals were 22% off, mostly too high, which passes, but is no better than guessing one value for all (rev-vdW-DF2 was 30% off, mostly too low, and misses). Without Au and Ag r²SCAN+rVV10's error is 32%, which would miss. The 31 on bare oxides and graphite were 18% off, which passes (rev-vdW-DF2 was 29% off, and misses). The 20 prefactors of desorption were 1.5 decades off, mostly too high, which only just passes, but is no better than guessing one value for all. The 16 free-energy barriers to a first reaction on metals were 26% off, mostly too low, which misses (rev-vdW-DF2 was 26% off, mostly too low, and misses). The 14 free-energy barriers to a layer's decomposition on metals were 51% off, mostly too high, which misses, and is no better than guessing one value for all (rev-vdW-DF2 was 50% off, and misses). The worst was four times too high, in a perfect layer that left its fragments no free site, and 3 more layers gave no value. The 10 chances that a precursor reacts at a collision were 4.2 decades off, too high in 8, which misses, and is no better than guessing one value for all (rev-vdW-DF2 was 4.0 decades off, too high in 8, and misses). About half of those references are our estimates from the dose that saturates a face, whereas the calculation is for its best site. The 12 chances that H₂ or CH₄ reacts at a collision with a metal were 1.6 decades off, too high in 12, which passes (rev-vdW-DF2 was 1.0 decades off, too high in 10, and passes). The 43 full layers' densities were 27% off, which misses. On metals the outcome was right for 42 of 43 molecules that react on heating, and 18 of 27 that leave whole, which misses. Another 5 of its slowest cases hadn't ended. No rate was checked for a precursor of Mo, Ru or Hf, on a native oxide, or for any precursor on a layer.", "Outside the rates, energies are electronic ones, extrapolated to no smearing, with no zero-point, thermal or entropy terms and no spin–orbit coupling. They hold for this slab and coverage, and the slab's size wasn't varied for this case.", "The layer is one small, perfect patch, and its neighbours' rearranging adds noise to every energy. A molecule beside a gap, a step or an earlier loss may go much sooner. One that has made further bonds to the face or to its neighbours, which this layer leaves out, may go much later.", "These are calculated steps on ideal slabs, and no forecast of whether or where a film grows, even where the methods agree. A rule that we built on such steps called 22 of 50 published cases of selective deposition rightly (44%), where always saying “no selectivity” gets 25.", "The Al₂O₃ slab isn't in its lowest form. The values here count from the slab as it was prepared, unless they say otherwise."], "doubts": ["This is one patch of 1.1 nm² of one glass, whose sites differ from each other and from other patches'.", "Some of these results are doubtful; see the notes after them."], "binding": {"value": {"quantity": "adsorption energy, which is negative where it binds. With its sign turned it's the barrier to desorption, if none lies in the way of adsorption", "eV": {"r²SCAN+rVV10": -0.12, "HSE06-D3(BJ)": -0.13, "optB88-vdW": -0.17, "rev-vdW-DF2": -0.12, "ωB97M-V": -0.14, "r²SCAN+rVV10 in VASP": -0.12}, "agreement": "The slab's 5 methods with dispersion agree on the sign, and span 0.05 eV, or 42% of r²SCAN+rVV10's value."}, "held_by": "no bond or hydrogen bond, going by distances", "shortest_distances_Å": {"its H to the face's Al": 3.15}, "states": {"the surface alone": {"bonded_neighbours_Å": {"Al75": "O105 1.74, O90 1.79, O77 1.88, O100 1.92, O79 1.96", "O105": "Si109 1.58, Al75 1.74"}, "bader_charges_e": {"Al75": 2.6, "O105": -1.68}, "gap_eV": {"r²SCAN+rVV10": 4.66, "HSE06-D3(BJ)": 5.7}, "band_edges_from_the_vacuum_eV": {"r²SCAN+rVV10": {"highest_filled": -6.86, "lowest_empty": -2.21}, "HSE06-D3(BJ)": {"highest_filled": -7.7, "lowest_empty": -2.0}}, "dipole_e_Å": -0.31}, "the free molecule": {"bonded_neighbours_Å": {"H148": "H149 0.74", "H149": "H148 0.74"}, "bader_charges_e": {"H148": 0.0, "H149": 0.0}, "homo_lumo_gap_eV": {"r²SCAN+rVV10": 10.91, "HSE06-D3(BJ)": 11.49}}, "the bound molecule": {"bonded_neighbours_Å": {"Al75": "O105 1.74, O90 1.79, O77 1.87, O100 1.92, O79 1.96", "O105": "Si109 1.58, Al75 1.74", "H148": "H149 0.75", "H149": "H148 0.75"}, "bader_charges_e": {"Al75": 2.6, "O105": -1.68, "H148": -0.01, "H149": 0.01, "sum over the atoms from the gas": 0.0}, "gap_eV": {"r²SCAN+rVV10": 4.66, "HSE06-D3(BJ)": 5.71}, "dipole_e_Å": -0.3}}, "vibrations": {"method": "r²SCAN+rVV10, harmonic, with imaginary wavenumbers written as negative", "moving_atoms": "H2", "zero_point_energy_less_the_reactants_eV": 0.05, "wavenumbers_per_cm": [4351, 313, 255, 201, 115, 62]}, "positions_Å": "Al75 9.23 2.52 15.75; O77 9.40 0.84 14.94; O79 10.57 2.88 14.38; O90 8.66 4.17 15.35; O100 7.61 1.64 16.31; O105 10.16 2.53 17.23; Si109 11.47 2.91 18.02; H148 7.51 4.41 18.52; H149 8.13 4.18 18.19"}, "reactions": [{"sort": "the group's removal with the co-reactant", "equation": "C₃H₇Cl₂Si* + H₂ → C₃H₈Cl₂Si + H*", "reacting_bonds": {"where_the_path's_search_began": "with its hydrogen going to an O atom bonded to one Al and one Si, for the second molecule that was tried", "bonds_to_form": ["Si109–H148", "H149–O105"], "bonds_to_break": ["H148–H149", "Si109–O105"]}, "outcome": "Two saddles were found on the path.", "doubts": ["Some of these results are doubtful; see the notes after them."], "values": [{"quantity": "barrier, from the bound molecule to the highest saddle", "eV": {"r²SCAN+rVV10": 2.09, "HSE06-D3(BJ)": 2.07, "optB88-vdW": 2.22, "rev-vdW-DF2": 2.1, "ωB97M-V": 2.19, "r²SCAN+rVV10 in VASP": 2.09}, "agreement": "The slab's 5 methods with dispersion span 0.15 eV, or 7% of r²SCAN+rVV10's value."}, {"quantity": "energy of the highest saddle, from the reactants apart", "eV": {"r²SCAN+rVV10": 1.97, "HSE06-D3(BJ)": 1.94, "optB88-vdW": 2.05, "rev-vdW-DF2": 1.98, "ωB97M-V": 2.04, "r²SCAN+rVV10 in VASP": 1.96}, "agreement": "The slab's 5 methods with dispersion agree on the sign, and span 0.11 eV, or 6% of r²SCAN+rVV10's value."}, {"quantity": "reaction energy with all the products on the surface, from the reactants apart", "eV": {"r²SCAN+rVV10": 1.29, "HSE06-D3(BJ)": 1.19, "optB88-vdW": 1.24, "rev-vdW-DF2": 1.26, "ωB97M-V": 1.22, "r²SCAN+rVV10 in VASP": 1.27}, "agreement": "The slab's 5 methods with dispersion agree on the sign, and span 0.10 eV, or 8% of r²SCAN+rVV10's value."}, {"quantity": "reaction energy with the by-product in the gas, from the reactants apart", "eV": {"r²SCAN+rVV10": 2.14, "HSE06-D3(BJ)": 2.21, "optB88-vdW": 2.36, "rev-vdW-DF2": 2.01, "ωB97M-V": 2.25, "r²SCAN+rVV10 in VASP": 2.14}, "agreement": "The slab's 5 methods with dispersion agree on the sign, and span 0.35 eV, or 16% of r²SCAN+rVV10's value."}, {"quantity": "desorption energy of the by-product, which includes the surface's relaxation afterwards, with no barrier searched for", "eV": {"r²SCAN+rVV10": 0.85, "HSE06-D3(BJ)": 1.01, "optB88-vdW": 1.12, "rev-vdW-DF2": 0.75, "ωB97M-V": 1.03, "r²SCAN+rVV10 in VASP": 0.88}, "agreement": "The slab's 5 methods with dispersion agree on the sign, and span 0.37 eV, or 44% of r²SCAN+rVV10's value."}], "notes": ["Where two minima follow each other on the path, the saddle between them wasn't located. They can differ in conformation or in bonding."], "states": [{"state": "the path's start", "is": "a minimum", "energy_eV": -0.12, "lengths_Å": {"Si109–H148": 4.27, "H149–O105": 2.79, "H148–H149": 0.75, "Si109–O105": 1.58}, "bonded_neighbours_Å": {"O105": "Si109 1.58, Al75 1.74", "Si109": "O105 1.58, C112 1.85, Cl120 2.09, Cl121 2.09", "H148": "H149 0.75", "H149": "H148 0.75"}, "bader_charges_e": {"O105": -1.68, "Si109": 3.06, "H148": -0.01, "H149": 0.01, "sum over the atoms from the gas": 0.0}, "gap_eV": {"r²SCAN+rVV10": 4.66, "HSE06-D3(BJ)": 5.71}, "dipole_e_Å": -0.3}, {"state": "saddle 1", "is": "a saddle", "energy_eV": 1.97, "lengths_Å": {"Si109–H148": 1.73, "H149–O105": 1.17, "H148–H149": 1.12, "Si109–O105": 1.7}, "angles_deg": {"H149–H148–Si109": 74, "O105–Si109–H148": 76, "H148–H149–O105": 135, "Si109–O105–H149": 74}, "imaginary_wavenumber_per_cm": 1243, "bonded_neighbours_Å": {"O105": "H149 1.17, Si109 1.70, Al75 1.81", "Si109": "O105 1.70, H148 1.73, H149 1.79, C112 1.87, Cl120 2.09, Cl121 2.23", "H148": "Si109 1.73", "H149": "O105 1.17, Si109 1.79"}, "bader_charges_e": {"O105": -1.55, "Si109": 2.99, "H148": -0.57, "H149": 0.48}, "gap_eV": {"r²SCAN+rVV10": 4.25, "HSE06-D3(BJ)": 5.02}, "dipole_e_Å": -0.34}, {"state": "intermediate 1", "is": "a minimum", "energy_eV": 0.28, "lengths_Å": {"Si109–H148": 1.48, "H149–O105": 1.03, "H148–H149": 3.41, "Si109–O105": 1.68}, "other_bonds_since_the_reactants": "Si109–Cl121 parted"}, {"state": "intermediate 2", "is": "a minimum", "energy_eV": 1.3, "lengths_Å": {"Si109–H148": 1.49, "H149–O105": 0.97, "H148–H149": 2.0, "Si109–O105": 1.98}}, {"state": "saddle 2", "is": "a saddle", "energy_eV": 1.34, "lengths_Å": {"Si109–H148": 1.48, "H149–O105": 0.96, "H148–H149": 2.06, "Si109–O105": 2.32}, "angles_deg": {"H149–H148–Si109": 95, "O105–Si109–H148": 72, "H148–H149–O105": 94, "Si109–O105–H149": 99}, "imaginary_wavenumber_per_cm": 57, "bonded_neighbours_Å": {"O105": "H149 0.96, Al75 1.76", "Si109": "H148 1.48, C112 1.88, Cl120 2.08, Cl121 2.11", "H148": "Si109 1.48", "H149": "O105 0.96"}, "bader_charges_e": {"O105": -1.42, "Si109": 2.92, "H148": -0.68, "H149": 0.58}, "gap_eV": {"r²SCAN+rVV10": 4.4, "HSE06-D3(BJ)": 5.19}, "dipole_e_Å": -0.29}, {"state": "the path's end", "is": "a minimum", "energy_eV": 1.29, "lengths_Å": {"Si109–H148": 1.47, "H149–O105": 0.96, "H148–H149": 2.22, "Si109–O105": 2.91}, "bonded_neighbours_Å": {"O105": "H149 0.96, Al75 1.73", "Si109": "H148 1.47, C112 1.86, Cl120 2.06, Cl121 2.07", "H148": "Si109 1.47", "H149": "O105 0.96"}, "bader_charges_e": {"O105": -1.43, "Si109": 2.92, "H148": -0.67, "H149": 0.57}, "gap_eV": {"r²SCAN+rVV10": 4.3, "HSE06-D3(BJ)": 5.38}, "dipole_e_Å": -0.15}, {"state": "the surface after the step", "is": "a minimum", "lengths_Å": {"H149–O105": 0.96}, "bonded_neighbours_Å": {"O105": "H149 0.96, Al75 1.72", "H149": "O105 0.96"}, "bader_charges_e": {"O105": -1.44, "H149": 0.57}, "gap_eV": {"r²SCAN+rVV10": 4.15, "HSE06-D3(BJ)": 5.25}, "band_edges_from_the_vacuum_eV": {"r²SCAN+rVV10": {"highest_filled": -6.4, "lowest_empty": -2.25}, "HSE06-D3(BJ)": {"highest_filled": -7.29, "lowest_empty": -2.04}}, "dipole_e_Å": -0.32}, {"state": "the leaving gas", "is": "a molecule of SiC₃H₈Cl₂", "lengths_Å": {"Si109–H148": 1.48}, "bonded_neighbours_Å": {"Si109": "H148 1.48, C112 1.85, Cl120 2.05, Cl121 2.05", "H148": "Si109 1.48"}, "bader_charges_e": {"Si109": 2.92, "H148": -0.68}, "homo_lumo_gap_eV": {"r²SCAN+rVV10": 7.26, "HSE06-D3(BJ)": 7.64}}], "vibrations_at_its_top": {"method": "r²SCAN+rVV10, harmonic, with imaginary wavenumbers written as negative", "moving_atoms": "C3H9Cl2OSi", "zero_point_energy_less_the_reactants_eV": 0.11, "wavenumbers_per_cm": [3093, 3086, 3082, 3038, 3020, 3014, 3003, 2020, 1693, 1498, 1491, 1484, 1435, 1399, 1351, 1312, 1233, 1211, 1184, 1076, 1052, 1038, 1015, 901, 876, 814, 776, 675, 638, 484, 457, 389, 361, 325, 274, 271, 231, 208, 156, 139, 117, 107, 86, 62, 61, 44, 17, -1240]}, "positions_Å": {"saddle 1": "Al75 9.17 2.50 15.69; O105 10.03 2.53 17.29; Si109 11.49 2.73 18.13; C110 14.23 2.89 20.39; C111 12.75 2.73 20.69; C112 12.03 1.83 19.67; H113 14.39 3.33 19.40; H114 14.73 1.92 20.40; H115 14.72 3.53 21.12; H116 12.63 2.30 21.69; H117 12.27 3.72 20.73; H118 11.11 1.43 20.10; H119 12.67 0.98 19.42; Cl120 12.47 4.53 17.73; Cl121 12.60 1.47 16.66; H148 10.34 3.61 19.08; H149 9.77 3.20 18.21", "the surface after the step": "Al75 9.27 2.54 15.79; O105 10.23 2.66 17.20; H149 10.32 1.96 17.85"}, "notes_on_the_results": {"doubts": ["Intermediate 2 lies 1.02 eV above intermediate 1. No path up to it was converged, so a higher saddle may lie there.", "By intermediate 1, Si109–Cl121 parted too. The energies include that."]}}, {"sort": "the group's replacement by the co-reactant", "equation": "C₃H₇Cl₂OSi* + H₂ → C₃H₈Cl₂OSi + H*", "reacting_bonds": {"where_the_path's_search_began": "at an Al atom bonded to five O, for the first molecule that was tried", "bonds_to_form": ["H149–O107", "H148–Al73"], "bonds_to_break": ["H148–H149"], "bonds_free_to_break_or_stay": ["O107–Al73"]}, "outcome": "One saddle was found on the path.", "values": [{"quantity": "barrier, from the bound molecule to the highest saddle", "eV": {"r²SCAN+rVV10": 2.22, "HSE06-D3(BJ)": 2.17, "optB88-vdW": 2.29, "rev-vdW-DF2": 2.18, "ωB97M-V": 2.28, "r²SCAN+rVV10 in VASP": 2.21}, "agreement": "The slab's 5 methods with dispersion span 0.12 eV, or 5% of r²SCAN+rVV10's value."}, {"quantity": "energy of the highest saddle, from the reactants apart", "eV": {"r²SCAN+rVV10": 2.1, "HSE06-D3(BJ)": 2.04, "optB88-vdW": 2.12, "rev-vdW-DF2": 2.05, "ωB97M-V": 2.14, "r²SCAN+rVV10 in VASP": 2.09}, "agreement": "The slab's 5 methods with dispersion agree on the sign, and span 0.10 eV, or 5% of r²SCAN+rVV10's value."}, {"quantity": "reaction energy with all the products on the surface, from the reactants apart", "eV": {"r²SCAN+rVV10": 2.07, "HSE06-D3(BJ)": 1.99, "optB88-vdW": 2.08, "rev-vdW-DF2": 2.02, "ωB97M-V": 2.01, "r²SCAN+rVV10 in VASP": 2.07}, "agreement": "The slab's 5 methods with dispersion agree on the sign, and span 0.09 eV, or 4% of r²SCAN+rVV10's value."}, {"quantity": "reaction energy with the by-product in the gas, from the reactants apart", "eV": {"r²SCAN+rVV10": 2.45, "HSE06-D3(BJ)": 2.46, "optB88-vdW": 2.64, "rev-vdW-DF2": 2.28, "ωB97M-V": 2.51, "r²SCAN+rVV10 in VASP": 2.46}, "agreement": "The slab's 5 methods with dispersion agree on the sign, and span 0.36 eV, or 15% of r²SCAN+rVV10's value."}, {"quantity": "desorption energy of the by-product, which includes the surface's relaxation afterwards, with no barrier searched for", "eV": {"r²SCAN+rVV10": 0.38, "HSE06-D3(BJ)": 0.47, "optB88-vdW": 0.57, "rev-vdW-DF2": 0.26, "ωB97M-V": 0.49, "r²SCAN+rVV10 in VASP": 0.39}, "agreement": "The slab's 5 methods with dispersion agree on the sign, and span 0.31 eV, or 82% of r²SCAN+rVV10's value."}], "states": [{"state": "the saddle", "is": "a saddle", "energy_eV": 2.1, "lengths_Å": {"H149–O107": 1.04, "H148–Al73": 1.72, "H148–H149": 1.38, "O107–Al73": 2.18}, "angles_deg": {"H148–H149–O107": 138, "Al73–O107–H149": 70, "H149–H148–Al73": 83, "O107–Al73–H148": 70}, "imaginary_wavenumber_per_cm": 134, "bonded_neighbours_Å": {"Al73": "H148 1.72, O57 1.86, O76 1.91, O85 1.92, O82 1.95, O107 2.18", "O107": "H149 1.04, Si122 1.63, Al73 2.18", "H148": "Al73 1.72", "H149": "O107 1.04"}, "bader_charges_e": {"Al73": 2.57, "O107": -1.53, "H148": -0.68, "H149": 0.58}, "gap_eV": {"r²SCAN+rVV10": 4.11, "HSE06-D3(BJ)": 4.9}, "dipole_e_Å": -0.13}, {"state": "the path's end", "is": "a minimum", "energy_eV": 2.07, "lengths_Å": {"H149–O107": 0.98, "H148–Al73": 1.64, "H148–H149": 2.4, "O107–Al73": 2.25}, "bonded_neighbours_Å": {"Al73": "H148 1.64, O57 1.87, O85 1.92, O76 1.93, O82 2.00, O107 2.25", "O107": "H149 0.98, Si122 1.64, Al73 2.25", "H148": "Al73 1.64", "H149": "O107 0.98"}, "bader_charges_e": {"Al73": 2.55, "O107": -1.5, "H148": -0.75, "H149": 0.63}, "gap_eV": {"r²SCAN+rVV10": 3.88, "HSE06-D3(BJ)": 4.67}, "dipole_e_Å": 0.1}, {"state": "the surface after the step", "is": "a minimum", "lengths_Å": {"H148–Al73": 1.62}, "bonded_neighbours_Å": {"Al73": "H148 1.62, O57 1.89, O82 1.90, O76 1.91, O85 1.98", "H148": "Al73 1.62"}, "bader_charges_e": {"Al73": 2.53, "H148": -0.75}, "gap_eV": {"r²SCAN+rVV10": 4.12, "HSE06-D3(BJ)": 4.93}, "band_edges_from_the_vacuum_eV": {"r²SCAN+rVV10": {"highest_filled": -6.33, "lowest_empty": -2.22}, "HSE06-D3(BJ)": {"highest_filled": -6.94, "lowest_empty": -2.01}}, "dipole_e_Å": -0.32}]}], "rates": {"about": "Rates are by transition-state theory, from each named method's energies on r²SCAN+rVV10's structures, with a value for each temperature. The spread is the range of the methods' logarithms. rev-vdW-DF2 and optB88-vdW are close kin, so their agreement shows little. Gases are ideal, with their translation, rigid rotation, symmetry number and spin. Calculated vibrations are r²SCAN+rVV10's harmonic ones, of the whole molecule and of the surface's light atoms that it engages. A small imaginary one counts as real, and any under 50 cm⁻¹ is raised to that. Estimated vibrations come from a rule of ours, which turns a gas's rigid motions into soft vibrations and is fitted to calculated ones, so their prefactors are only typical ones. On 919 calculated states, most of them outside that fit, it misses the free energy's thermal part by 12% on average (about 13-fold in a rate at 280 °C), and by far more with bulky ligands, so it's shifted to match a like calculated state where there is one. Every site is taken to cover 0.2 nm², to match the calculated one, to ignore its neighbours and to trap each molecule that strikes it while it's empty. Desorption follows from that by detailed balance. “At once” marks a constant over kT/h, about 10¹³ s⁻¹, where this theory fails and no spread is given. A reaction's rate is how fast an unreacted site is converted for good, if that were its only reaction. A layer's group that leaves as a molecule counts as lost only once it's in the gas. The rate includes the wait for a molecule, so it can't exceed the collisions, and methods that all reach that limit may still differ on the barrier. Tunnelling, other conformers and a weakly bound molecule's free gliding are left out, so the spread isn't the whole error. These are single steps on an ideal face, and not rates of growth.", "celsius": [150, 250, 350, 450], "gas_pressure_Pa": 10, "log10_collisions_with_a_site_per_second": [5.3, 5.2, 5.2, 5.1], "the_whole_molecule": {"vibrations": "calculated", "entropy_of_adsorption_J_per_mol_K_at_250_C_and_1_bar": -71, "desorption": {"log10_prefactor_per_second_at_250_C": 12.7, "arrhenius_activation_energy_eV_at_250_C": {"r²SCAN+rVV10": 0.03, "rev-vdW-DF2": 0.03, "optB88-vdW": 0.08, "HSE06-D3(BJ)": 0.04, "ωB97M-V": 0.05}, "log10_rate_constant_per_second": {"r²SCAN+rVV10": [12.3, 12.4, 12.5, 12.5], "rev-vdW-DF2": [12.3, 12.4, 12.4, 12.4], "optB88-vdW": [11.8, 12.0, 12.1, 12.1], "HSE06-D3(BJ)": [12.2, 12.3, 12.4, 12.4], "ωB97M-V": [12.1, 12.2, 12.3, 12.3], "spread": [0.5, 0.4, 0.4, 0.4]}}, "log10_share_of_sites_taken_if_it_did_not_react": {"r²SCAN+rVV10": [-7.1, -7.2, -7.3, -7.3], "rev-vdW-DF2": [-7.1, -7.2, -7.3, -7.3], "optB88-vdW": [-6.5, -6.8, -6.9, -7.0], "HSE06-D3(BJ)": [-6.9, -7.1, -7.2, -7.2], "ωB97M-V": [-6.8, -7.0, -7.1, -7.2], "spread": [0.6, 0.4, 0.4, 0.3]}}, "reactions": [{"equation": "C₃H₇Cl₂Si* + H₂ → C₃H₈Cl₂Si + H*", "vibrations": "calculated", "over_its_transition_state_from_the_bound_molecule": {"log10_prefactor_per_second_at_250_C": 10.1, "arrhenius_activation_energy_eV_at_250_C": {"r²SCAN+rVV10": 2.07, "rev-vdW-DF2": 2.08, "optB88-vdW": 2.19, "HSE06-D3(BJ)": 2.04, "ωB97M-V": 2.16}, "log10_rate_constant_per_second": {"r²SCAN+rVV10": [-14.5, -9.8, -6.6, -4.3], "rev-vdW-DF2": [-14.6, -9.9, -6.7, -4.4], "optB88-vdW": [-16.0, -11.0, -7.6, -5.2], "HSE06-D3(BJ)": [-14.3, -9.6, -6.5, -4.2], "ωB97M-V": [-15.7, -10.7, -7.4, -5.0], "spread": [1.7, 1.4, 1.1, 1.0]}}, "log10_reverse_rate_constant_per_second": {"r²SCAN+rVV10": [5.2, 6.5, 7.4, 8.0], "rev-vdW-DF2": [4.8, 6.2, 7.1, 7.8], "optB88-vdW": [3.7, 5.3, 6.3, 7.1], "HSE06-D3(BJ)": [4.5, 5.9, 6.9, 7.6], "ωB97M-V": [3.5, 5.1, 6.2, 7.0], "spread": [1.7, 1.4, 1.2, 1.0]}, "desorption_of_its_by_product": {"log10_prefactor_per_second_at_250_C": 18.4, "arrhenius_activation_energy_eV_at_250_C": {"r²SCAN+rVV10": 0.74, "rev-vdW-DF2": 0.64, "optB88-vdW": 1.01, "HSE06-D3(BJ)": 0.9, "ωB97M-V": 0.92}, "log10_rate_constant_per_second": {"r²SCAN+rVV10": [9.5, 11.2, 12.4, 13.1], "rev-vdW-DF2": [10.8, 12.2, "at once", "at once"], "optB88-vdW": [6.3, 8.6, 10.2, 11.3], "HSE06-D3(BJ)": [7.6, 9.7, 11.1, 12.1], "ωB97M-V": [7.4, 9.5, 10.9, 11.9], "spread": [4.5, 3.6, null, null]}}, "log10_chance_that_a_colliding_molecule_reacts_before_it_leaves": {"r²SCAN+rVV10": [-26.9, -22.2, -19.1, -16.8], "rev-vdW-DF2": [-27.0, -22.3, -19.1, -16.9], "optB88-vdW": [-27.8, -23.0, -19.7, -17.4], "HSE06-D3(BJ)": [-26.5, -21.9, -18.8, -16.6], "ωB97M-V": [-27.7, -22.9, -19.7, -17.3], "spread": [1.3, 1.1, 0.9, 0.8]}, "log10_rate_per_site_per_second_if_it_were_the_only_reaction": {"r²SCAN+rVV10": [-21.6, -17.0, -13.9, -11.7], "rev-vdW-DF2": [-21.7, -17.1, -14.0, -11.7], "optB88-vdW": [-22.6, -17.8, -14.6, -12.2], "HSE06-D3(BJ)": [-21.2, -16.7, -13.6, -11.4], "ωB97M-V": [-22.5, -17.7, -14.5, -12.2], "spread": [1.4, 1.1, 1.0, 0.8]}}, {"equation": "C₃H₇Cl₂OSi* + H₂ → C₃H₈Cl₂OSi + H*", "vibrations": "calculated and estimated", "over_its_transition_state_from_the_bound_molecule": {"log10_prefactor_per_second_at_250_C": 10.1, "log10_rate_constant_per_second": {"r²SCAN+rVV10": [-16.5, -11.4, -8.0, -5.5], "rev-vdW-DF2": [-15.9, -10.9, -7.6, -5.2], "optB88-vdW": [-17.3, -12.0, -8.5, -5.9], "HSE06-D3(BJ)": [-15.9, -10.9, -7.5, -5.1], "ωB97M-V": [-17.2, -12.0, -8.4, -5.9], "spread": [1.4, 1.1, 1.0, 0.8]}}, "log10_rate_per_site_per_second_if_it_were_the_only_reaction": {"r²SCAN+rVV10": [-24.3, -19.3, -15.9, -13.5], "rev-vdW-DF2": [-23.6, -18.8, -15.5, -13.1], "optB88-vdW": [-24.3, -19.3, -16.0, -13.5], "HSE06-D3(BJ)": [-23.3, -18.5, -15.2, -12.9], "ωB97M-V": [-24.0, -18.9, -15.5, -13.1], "spread": [1.0, 0.8, 0.8, 0.6]}}]}, "notes_on_the_results": {"doubts": ["The layer is crowded, in that its weakest molecule gains 0.4 eV less than a lone one in r²SCAN+rVV10. Any one molecule's loss can relieve that, so a fast loss may only thin the layer."]}, "run_times": ["r²SCAN+rVV10 relaxation in our DFT code, with the learned potential PET-MAD choosing the steps, 9 runs (134 to 149 atoms): 70 to 222 s each on 16 vCPUs (AMD EPYC, Intel Xeon).", "r²SCAN+rVV10 single point in our DFT code, with a search for lower electronic states, 18 runs (134 to 149 atoms): 46 to 223 s each on 16 vCPUs (AMD EPYC, Intel Xeon).", "r²SCAN+rVV10 relaxation of a molecule in our DFT code, with the learned potential PET-MAD choosing the steps, 3 runs (2 to 15 atoms): 13 to 195 s each on 8 vCPUs (AMD EPYC, Intel Xeon).", "r²SCAN+rVV10 single point of a molecule in our DFT code, with a search for lower electronic states, 3 runs (2 to 15 atoms): 18 to 76 s each on 8 vCPUs (AMD EPYC, Intel Xeon).", "search for the step's paths with the learned potential PET-MAD and D3(BJ), 2 runs (149 atoms): 3,729 to 4,551 s each on 32 vCPUs (AMD EPYC).", "r²SCAN+rVV10 search for saddles and their ends in our DFT code, with the learned potential PET-MAD choosing the steps, 2 runs (149 atoms): 875 to 1,144 s each on 16 vCPUs (Intel Xeon).", "anneals by molecular dynamics, and relaxations with a learned potential, and not DFT, 2 runs (134 to 135 atoms): 42 to 56 s each on one shared H100.", "rev-vdW-DF2 single point of a molecule in our DFT code, with a search for lower electronic states, 3 runs (2 to 15 atoms): 10 to 169 s each on 8 vCPUs (AMD EPYC, Intel Xeon).", "optB88-vdW single point of a molecule in our DFT code, with a search for lower electronic states, 3 runs (2 to 15 atoms): 10 to 175 s each on 8 vCPUs (AMD EPYC, Intel Xeon).", "HSE06-D3(BJ) single point of a molecule in our DFT code, with a search for lower electronic states, 3 runs (2 to 15 atoms): 9 to 86 s each on 8 vCPUs (AMD EPYC, Intel Xeon).", "ωB97M-V single point of a molecule in our DFT code, with a search for lower electronic states, 3 runs (2 to 15 atoms): 25 to 245 s each on 8 vCPUs (AMD EPYC, Intel Xeon).", "rev-vdW-DF2 single point in our DFT code, with a search for lower electronic states (147 atoms): 79 s on 16 vCPUs (Intel Xeon).", "optB88-vdW single point in our DFT code, with a search for lower electronic states (147 atoms): 166 s on 16 vCPUs (Intel Xeon).", "HSE06-D3(BJ) single point in our DFT code, with a search for lower electronic states (147 atoms): 460 s on 16 vCPUs (Intel Xeon).", "ωB97M-V single point in our DFT code, with a search for lower electronic states (147 atoms): 452 s on 16 vCPUs (AMD EPYC).", "rev-vdW-DF2 single points on 5 structures in our DFT code, with a search for lower electronic states (149 atoms): 326 s on 16 vCPUs (Intel Xeon).", "optB88-vdW single points on 5 structures in our DFT code, with a search for lower electronic states (149 atoms): 198 s on 16 vCPUs (AMD EPYC).", "HSE06-D3(BJ) single points on 5 structures in our DFT code, with a search for lower electronic states (149 atoms): 799 s on 16 vCPUs (AMD EPYC).", "ωB97M-V single points on 5 structures in our DFT code, with a search for lower electronic states (149 atoms): 4,172 s on 16 vCPUs (Intel Xeon).", "rev-vdW-DF2 single points on 4 structures in our DFT code, with a search for lower electronic states (149 atoms): 443 s on 16 vCPUs (Intel Xeon).", "optB88-vdW single points on 4 structures in our DFT code, with a search for lower electronic states (149 atoms): 516 s on 16 vCPUs (Intel Xeon).", "HSE06-D3(BJ) single points on 4 structures in our DFT code, with a search for lower electronic states (149 atoms): 1,082 s on 16 vCPUs (Intel Xeon).", "ωB97M-V single points on 4 structures in our DFT code, with a search for lower electronic states (149 atoms): 2,170 s on 16 vCPUs (AMD EPYC).", "r²SCAN+rVV10 force constants by finite differences in our DFT code, 11 runs (135 to 149 atoms): 110 to 1,624 s each on 16 vCPUs (AMD EPYC, Intel Xeon).", "r²SCAN+rVV10 force constants by finite differences in our DFT code, 2 runs (2 to 14 atoms): 25 to 592 s each on 8 vCPUs (AMD EPYC)."]}